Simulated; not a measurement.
{"material": "TiRh₃ on AlGaSb₂(110)", "family": "metallic compounds on III–V and II–VI semiconductors", "design": {"semiconductor": "AlGaSb2", "face": "(110)", "contact": "TiRh3"}, "name": "TiRh₃ on AlGaSb₂(110)", "semiconductor": "AlGaSb2", "semiconductor_face": "(110)", "contact": "TiRh3", "contact_structure": "relaxed from COD 1537861", "contact_space_group": "Pm-3m", "spin": "none, so any magnetic order is left out", "terminating_element": null, "segregated_element": null, "method": "Periodic cells of alternating semiconductor and contact, each with two interfaces and its own orientation of the contact, which takes the strain. The learned potential PET-MAD chose each cell's endings and arrangement. Our DFT code then relaxed all but the semiconductor's middle in r²SCAN (PAW, 480 eV). A barrier joins r²SCAN's Fermi level to the bulk's HSE06 band edges through the electrostatic potential in that middle, with spin–orbit coupling in the valence edge. It and the interface energy are means of the cell's two interfaces. The interface energy is against the bulk semiconductor and the strained contact, whose strain energy is the learned potential's, at the chemical potentials given, which are in the middle of any range that is left free, and against the pure element for any added atoms. That with no reservoir has each cell at the potentials that favour it least, of those that the two crystals allow with the difference between the two mixed elements held as given. A relaxation has settled once its forces are under 0.12 eV/Å and the next step promises under 0.03 eV, or once they are under 0.35 eV/Å and two steps have gained under 0.03 eV.", "check_against_measurements": {"summary": "This method failed its comparison with measurements on such contacts. Against 47 published barriers of cleanly laid contacts on III–V crystals, nearly all pure metals and two on an antimony-covered face, it was 0.30 eV off (root mean square), and 0.19 eV too low on average. The difference between two contacts on one crystal was 0.22 eV off, which is worse than the 0.17 eV of predicting none, though the difference between two semiconductors under one metal did beat that. These compounds, the ordered alloys and interface energies are unchecked. So these values are this method's, and aren't known to be a real contact's.", "properties": {}}, "notes": ["every interface is clean and at 0 K; the search lets the outer 3 to 4 Å of each crystal mix, which for a reactive metal can take up most or all of the contact, as that may be only 11 Å thick", "the search is short and can miss the lowest arrangement, and the barriers have no image lowering or band bending", "the k-mesh is shifted to leave out the zone's centre, so states at a band's very edge aren't sampled; a negative barrier means that the Fermi level lies in the band, and its size is rough", "VASP supplied the band edges' small steps from the k-mesh to the true extrema, and the spin–orbit shift", "the two mixed elements' chemical potentials differ as the energies of formation of AlSb and GaSb do, or as nearly as the contact allows", "AlGaSb₂ is an ordered crystal, which stands for the alloy with equal parts", "a parent compound's calculated gap is 0.2 to 0.4 eV too narrow, so this crystal's is probably narrower than the real alloy's"], "caution": "Some of these results are doubtful; see the notes after them.", "electron_barrier_eV": 0.49, "hole_barrier_eV": 0.36, "hse06_band_gap_eV": 0.85, "interface_energy_J_per_m2": 0.04, "interface_energy_with_no_reservoir_J_per_m2": 0.4, "values_are": "means over the cells", "cells_without_a_result": 0, "barrier_standard_error_eV": 0.14, "barrier_standard_error_is": "from the 0.14 eV by which such a contact's cells usually scatter", "chemical_potentials_against_the_elements_eV": {"Al": -0.3, "Ga": -0.23, "Sb": -0.23, "Ti": -1.35, "Rh": -0.45}, "cells": [{"contact_face": "(110)", "contact_strains_percent": [-1.2, -1.4], "area_angstrom2": 80.4, "formula": "Al22Ga19Rh67Sb39Ti20", "electron_barrier_eV": 0.49, "hole_barrier_eV": 0.36, "interface_energy_J_per_m2": 0.04, "rough_electron_barriers_at_the_semiconductors_upper_and_lower_faces_from_the_field_in_its_middle_eV": [0.61, 0.36], "k_mesh": [4, 4, 1], "largest_force_eV_per_angstrom": 0.085, "relaxation_settled": true, "thickest_mixed_layer_angstrom": 1.7, "contact_atoms": 87, "contact_atoms_over_3.6_angstrom_from_the_semiconductors": 49, "structure_from_the_learned_potential": {"lattice_angstrom": [[4.358, 6.152, 0.0], [-8.716, 6.152, 0.0], [-0.04, -2.923, 42.102]], "species": ["Rh", "Rh", "Rh", "Rh", "Rh", "Rh", "Rh", "Rh", "Ti", "Ti", "Ti", "Ti", "Rh", "Rh", "Rh", "Rh", "Rh", "Sb", "Al", "Sb", "Rh", "Rh", "Al", "Rh", "Rh", "Al", "Rh", "Rh", "Ga", "Ga", "Ga", "Sb", "Sb", "Sb", "Sb", "Ga", "Al", "Sb", "Al", "Sb", "Al", "Sb", "Ga", "Sb", "Sb", "Sb", "Ga", "Ga", "Sb", "Al", "Sb", "Al", "Sb", "Al", "Ga", "Sb", "Ga", "Sb", "Ga", "Sb", "Sb", "Al", "Sb", "Al", "Sb", "Al", "Ga", "Sb", "Ga", "Sb", "Ga", "Sb", "Sb", "Al", "Sb", "Al", "Sb", "Al", "Ga", "Sb", "Ga", "Sb", "Ga", "Sb", "Al", "Al", "Sb", "Sb", "Sb", "Al", "Ga", "Sb", "Sb", "Ga", "Sb", "Ga", "Rh", "Sb", "Rh", "Al", "Sb", "Al", "Al", "Sb", "Rh", "Al", "Rh", "Rh", "Rh", "Rh", "Rh", "Rh", "Rh", "Rh", "Rh", "Ti", "Ti", "Ti", "Ti", "Rh", "Rh", "Rh", "Rh", "Rh", "Rh", "Rh", "Rh", "Rh", "Rh", "Rh", "Rh", "Ti", "Ti", "Ti", "Ti", "Rh", "Rh", "Rh", "Rh", "Rh", "Rh", "Rh", "Rh", "Rh", "Rh", "Rh", "Rh", "Ti", "Ti", "Ti", "Ti", "Rh", "Rh", "Rh", "Rh", "Rh", "Rh", "Rh", "Rh", "Rh", "Rh", "Rh", "Rh", "Ti", "Ti", "Ti", "Ti"], "cartesian_positions_angstrom": [[-1.962, 4.842, -17.815], [0.229, 3.299, -17.735], [-4.15, 6.397, -17.738], [-6.332, 7.928, -17.716], [-1.943, 9.435, -17.705], [0.244, 7.888, -17.686], [-4.121, 10.977, -17.668], [2.356, 6.39, -17.65], [-4.1, 4.154, -16.585], [-2.022, 7.07, -16.572], [0.158, 0.916, -16.502], [2.484, 4.127, -16.459], [-6.274, 5.663, -16.33], [-4.183, 8.642, -16.296], [-1.869, 2.76, -16.164], [0.021, 5.427, -16.137], [-6.559, 7.998, -14.994], [-1.968, 9.468, -15.004], [0.208, 3.299, -14.95], [1.412, 7.066, -14.86], [-4.066, 11.054, -14.824], [-4.058, 6.315, -14.831], [-2.075, 4.88, -14.758], [-1.264, 7.106, -13.993], [-3.872, 3.36, -13.923], [-4.714, 8.978, -13.831], [2.006, 4.614, -13.781], [-0.484, 1.209, -13.76], [-6.564, 5.967, -13.599], [-4.573, 5.163, -12.359], [-4.778, 11.483, -12.38], [1.514, 2.343, -12.384], [-0.083, 5.357, -12.35], [-1.846, 2.9, -12.322], [-3.227, 7.5, -12.214], [-0.426, 8.32, -11.897], [-2.081, 9.008, -9.946], [-4.272, 10.633, -9.907], [2.16, 3.113, -9.76], [-4.453, 4.635, -9.706], [-2.214, 3.221, -9.67], [0.02, 4.67, -9.518], [-4.344, 12.226, -7.698], [-6.565, 7.666, -7.646], [-2.122, 1.528, -7.637], [-2.2, 7.703, -7.636], [-4.371, 6.197, -7.585], [0.016, 6.295, -7.481], [-4.358, 4.62, -5.448], [-2.179, 9.228, -5.448], [-4.358, 10.772, -5.448], [2.179, 3.076, -5.448], [0.0, 4.62, -5.448], [-2.179, 3.076, -5.448], [-4.358, 6.152, -3.269], [-2.179, 7.684, -3.269], [4.358, 6.152, -3.269], [-6.537, 7.684, -3.269], [0.0, 6.152, -3.269], [2.179, 7.684, -3.269], [-4.358, 4.62, -1.09], [-2.179, 9.228, -1.09], [-4.358, 10.772, -1.09], [2.179, 3.076, -1.09], [0.0, 4.62, -1.09], [-2.179, 3.076, -1.09], [-4.358, 6.152, 1.09], [-2.179, 7.684, 1.09], [4.358, 6.152, 1.09], [-6.537, 7.684, 1.09], [0.0, 6.152, 1.09], [2.179, 7.684, 1.09], [-4.358, 4.62, 3.269], [-2.179, 9.228, 3.269], [-4.358, 10.772, 3.269], [2.179, 3.076, 3.269], [0.0, 4.62, 3.269], [-2.179, 3.076, 3.269], [-4.358, 6.152, 5.448], [-2.179, 7.684, 5.448], [4.358, 6.152, 5.448], [-6.537, 7.684, 5.448], [0.0, 6.152, 5.448], [2.179, 7.684, 5.448], [2.136, 3.117, 7.565], [-2.103, 9.296, 7.58], [-4.378, 10.729, 7.604], [-4.276, 4.641, 7.613], [-0.023, 4.621, 7.665], [-2.146, 3.023, 7.676], [-4.189, 6.422, 9.588], [-6.641, 7.615, 9.63], [-1.88, 7.806, 9.764], [4.226, 6.093, 9.794], [-2.129, 1.824, 10.137], [-0.555, 5.351, 10.227], [0.238, 7.25, 11.634], [-4.18, 10.489, 11.915], [-1.561, 3.796, 11.936], [0.414, 2.394, 12.005], [-3.853, 5.364, 12.03], [-6.112, 7.155, 12.223], [-1.753, 8.684, 12.332], [0.466, 5.079, 13.118], [-6.24, 4.883, 13.29], [-1.961, 1.685, 13.344], [-6.28, 9.494, 13.332], [-4.065, 8.01, 13.348], [-8.385, 6.524, 13.423], [-1.829, 6.379, 13.46], [-3.958, 3.246, 13.533], [0.108, 2.744, 14.657], [2.4, 5.762, 14.773], [-4.151, 5.737, 14.794], [-1.945, 8.79, 14.852], [-4.144, 10.327, 14.874], [-2.001, 4.223, 14.917], [-6.356, 7.305, 14.932], [0.151, 7.292, 14.99], [2.335, 3.444, 16.126], [-6.357, 4.981, 16.133], [-2.008, 1.914, 16.14], [0.173, 0.407, 16.143], [-4.165, 8.055, 16.157], [0.196, 4.989, 16.188], [-2.007, 6.513, 16.206], [-4.176, 3.464, 16.215], [-4.192, 10.381, 17.508], [0.175, 7.3, 17.576], [-6.361, 7.298, 17.536], [-1.995, 4.217, 17.561], [-2.008, 8.842, 17.552], [2.359, 5.769, 17.518], [-4.19, 5.758, 17.534], [0.171, 2.68, 17.501], [-4.184, 3.46, 18.92], [0.177, 0.378, 18.899], [-2.013, 6.531, 18.915], [2.351, 3.455, 18.888], [-6.367, 4.992, 18.894], [-2.0, 1.914, 18.898], [-4.184, 8.074, 18.899], [0.177, 4.991, 18.912], [-2.007, 8.842, 20.274], [2.36, 5.757, 20.267], [-4.192, 5.766, 20.274], [0.182, 2.682, 20.263], [0.171, 7.298, 20.262], [-4.187, 10.377, 20.253], [-2.003, 4.228, 20.26], [-6.364, 7.302, 20.272], [-2.005, 1.917, 21.607], [-6.368, 4.994, 21.643], [0.18, 4.99, 21.638], [-4.181, 8.069, 21.645], [-4.185, 3.457, 21.64], [0.177, 0.377, 21.643], [-2.008, 6.535, 21.635], [2.359, 3.452, 21.64], [0.17, 7.283, 22.97], [-4.198, 10.363, 23.007], [-1.989, 4.236, 22.967], [-6.353, 7.316, 23.015], [2.359, 5.755, 23.012], [-2.004, 8.851, 22.998], [0.181, 2.685, 22.999], [-4.199, 5.764, 22.978]]}, "structure_relaxed_in_r2scan": {"lattice_angstrom": [[4.358, 6.152, 0.0], [-8.716, 6.152, 0.0], [-0.037, -2.92, 42.067]], "species": ["Rh", "Rh", "Rh", "Rh", "Rh", "Rh", "Rh", "Rh", "Ti", "Ti", "Ti", "Ti", "Rh", "Rh", "Rh", "Rh", "Rh", "Sb", "Al", "Sb", "Rh", "Rh", "Al", "Rh", "Rh", "Al", "Rh", "Rh", "Ga", "Ga", "Ga", "Sb", "Sb", "Sb", "Sb", "Ga", "Al", "Sb", "Al", "Sb", "Al", "Sb", "Ga", "Sb", "Sb", "Sb", "Ga", "Ga", "Sb", "Al", "Sb", "Al", "Sb", "Al", "Ga", "Sb", "Ga", "Sb", "Ga", "Sb", "Sb", "Al", "Sb", "Al", "Sb", "Al", "Ga", "Sb", "Ga", "Sb", "Ga", "Sb", "Sb", "Al", "Sb", "Al", "Sb", "Al", "Ga", "Sb", "Ga", "Sb", "Ga", "Sb", "Al", "Al", "Sb", "Sb", "Sb", "Al", "Ga", "Sb", "Sb", "Ga", "Sb", "Ga", "Rh", "Sb", "Rh", "Al", "Sb", "Al", "Al", "Sb", "Rh", "Al", "Rh", "Rh", "Rh", "Rh", "Rh", "Rh", "Rh", "Rh", "Rh", "Ti", "Ti", "Ti", "Ti", "Rh", "Rh", "Rh", "Rh", "Rh", "Rh", "Rh", "Rh", "Rh", "Rh", "Rh", "Rh", "Ti", "Ti", "Ti", "Ti", "Rh", "Rh", "Rh", "Rh", "Rh", "Rh", "Rh", "Rh", "Rh", "Rh", "Rh", "Rh", "Ti", "Ti", "Ti", "Ti", "Rh", "Rh", "Rh", "Rh", "Rh", "Rh", "Rh", "Rh", "Rh", "Rh", "Rh", "Rh", "Ti", "Ti", "Ti", "Ti"], "cartesian_positions_angstrom": [[-1.97, 4.835, -17.746], [0.232, 3.299, -17.72], [-4.15, 6.387, -17.705], [-6.336, 7.928, -17.7], [-1.956, 9.437, -17.707], [0.241, 7.893, -17.687], [-4.124, 10.987, -17.654], [2.352, 6.39, -17.657], [-4.124, 4.139, -16.587], [-2.021, 7.09, -16.59], [0.177, 0.916, -16.53], [2.5, 4.109, -16.483], [-6.275, 5.65, -16.33], [-4.175, 8.647, -16.296], [-1.882, 2.698, -16.169], [0.067, 5.467, -16.143], [-6.552, 7.983, -14.961], [-1.968, 9.457, -14.995], [0.215, 3.303, -15.042], [1.438, 7.045, -14.813], [-4.07, 11.075, -14.819], [-4.071, 6.304, -14.836], [-2.071, 4.881, -14.842], [-1.242, 7.071, -13.986], [-3.833, 3.36, -13.928], [-4.689, 8.981, -13.847], [1.986, 4.563, -13.763], [-0.468, 1.281, -13.742], [-6.516, 5.917, -13.625], [-4.546, 5.118, -12.346], [-4.811, 11.537, -12.398], [1.503, 2.349, -12.388], [-0.089, 5.319, -12.321], [-1.85, 2.93, -12.288], [-3.225, 7.484, -12.242], [-0.423, 8.302, -11.903], [-2.069, 8.987, -9.958], [-4.273, 10.646, -9.92], [2.165, 3.098, -9.758], [-4.475, 4.647, -9.677], [-2.238, 3.22, -9.641], [0.007, 4.644, -9.492], [-4.352, 12.207, -7.703], [-6.574, 7.654, -7.628], [-2.124, 1.517, -7.615], [-2.191, 7.709, -7.626], [-4.364, 6.208, -7.571], [0.012, 6.293, -7.472], [-4.358, 4.62, -5.448], [-2.179, 9.228, -5.448], [-4.358, 10.772, -5.448], [2.179, 3.076, -5.448], [0.0, 4.62, -5.448], [-2.179, 3.076, -5.448], [-4.358, 6.152, -3.269], [-2.179, 7.684, -3.269], [4.358, 6.152, -3.269], [-6.537, 7.684, -3.269], [0.0, 6.152, -3.269], [2.179, 7.684, -3.269], [-4.358, 4.62, -1.09], [-2.179, 9.228, -1.09], [-4.358, 10.772, -1.09], [2.179, 3.076, -1.09], [0.0, 4.62, -1.09], [-2.179, 3.076, -1.09], [-4.358, 6.152, 1.09], [-2.179, 7.684, 1.09], [4.358, 6.152, 1.09], [-6.537, 7.684, 1.09], [0.0, 6.152, 1.09], [2.179, 7.684, 1.09], [-4.358, 4.62, 3.269], [-2.179, 9.228, 3.269], [-4.358, 10.772, 3.269], [2.179, 3.076, 3.269], [0.0, 4.62, 3.269], [-2.179, 3.076, 3.269], [-4.358, 6.152, 5.448], [-2.179, 7.684, 5.448], [4.358, 6.152, 5.448], [-6.537, 7.684, 5.448], [0.0, 6.152, 5.448], [2.179, 7.684, 5.448], [2.144, 3.097, 7.579], [-2.092, 9.289, 7.59], [-4.375, 10.728, 7.599], [-4.265, 4.639, 7.593], [-0.007, 4.624, 7.658], [-2.134, 3.016, 7.678], [-4.17, 6.381, 9.598], [-6.64, 7.557, 9.63], [-1.871, 7.787, 9.755], [4.194, 6.087, 9.785], [-2.122, 1.845, 10.161], [-0.548, 5.346, 10.208], [0.232, 7.242, 11.637], [-4.221, 10.5, 11.958], [-1.546, 3.822, 11.953], [0.403, 2.414, 12.043], [-3.854, 5.386, 12.055], [-6.121, 7.167, 12.249], [-1.767, 8.674, 12.338], [0.463, 5.104, 13.164], [-6.265, 4.88, 13.279], [-1.969, 1.675, 13.326], [-6.302, 9.512, 13.346], [-4.068, 8.044, 13.349], [-8.394, 6.548, 13.436], [-1.832, 6.379, 13.473], [-3.961, 3.259, 13.543], [0.094, 2.764, 14.658], [2.416, 5.77, 14.799], [-4.165, 5.749, 14.786], [-1.932, 8.786, 14.859], [-4.136, 10.328, 14.89], [-2.02, 4.22, 14.938], [-6.335, 7.289, 14.955], [0.16, 7.309, 14.999], [2.315, 3.441, 16.127], [-6.361, 4.987, 16.132], [-2.003, 1.917, 16.158], [0.178, 0.423, 16.152], [-4.168, 8.06, 16.161], [0.194, 4.997, 16.189], [-2.005, 6.513, 16.212], [-4.179, 3.467, 16.228], [-4.203, 10.388, 17.504], [0.179, 7.304, 17.582], [-6.359, 7.303, 17.549], [-2.0, 4.224, 17.568], [-2.007, 8.843, 17.571], [2.356, 5.768, 17.543], [-4.189, 5.765, 17.551], [0.164, 2.695, 17.55], [-4.183, 3.464, 18.926], [0.182, 0.381, 18.896], [-2.007, 6.534, 18.914], [2.356, 3.457, 18.89], [-6.372, 4.994, 18.88], [-1.997, 1.923, 18.896], [-4.183, 8.082, 18.891], [0.172, 4.995, 18.915], [-2.008, 8.849, 20.261], [2.361, 5.763, 20.262], [-4.193, 5.769, 20.262], [0.182, 2.681, 20.265], [0.175, 7.302, 20.259], [-4.185, 10.382, 20.247], [-2.004, 4.228, 20.261], [-6.366, 7.301, 20.266], [-2.009, 1.92, 21.6], [-6.366, 4.998, 21.623], [0.174, 4.996, 21.613], [-4.183, 8.073, 21.619], [-4.185, 3.457, 21.628], [0.187, 0.372, 21.612], [-2.004, 6.538, 21.616], [2.363, 3.451, 21.613], [0.182, 7.281, 22.951], [-4.206, 10.373, 22.98], [-1.984, 4.228, 22.948], [-6.36, 7.323, 22.988], [2.368, 5.761, 22.967], [-2.001, 8.854, 22.952], [0.175, 2.677, 22.962], [-4.2, 5.762, 22.943]]}}], "notes_on_the_results": {"notes": ["in its cell the two crystals have mixed, so the interface isn't abrupt: the barrier there is that of the mixed layer found, and not of the contact's own crystal and face, and the interface energy includes the heat of that reaction, as far as this thin cell and short search let it go", "the search could add or remove atoms at the chemical potentials given, as if from a reservoir, and the interface energy includes what that gained; had the two crystals been their only source, with pure elements left over or the alloy's proportions shifted, the same cells would give 0.40 J/m², or less if those elements reacted in turn"]}, "run_times": ["structure search with the learned potential PET-MAD, 2 runs (158 to 167 atoms): 1,433 to 1,438 s each on 16 vCPUs (AMD EPYC).", "r²SCAN relaxation in our DFT code (167 atoms): 418 s on 16 vCPUs (AMD EPYC).", "r²SCAN single point in our DFT code (167 atoms): 802 s on 60 vCPUs (AMD EPYC)."]}